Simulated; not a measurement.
{"formula": "CsMnTiBr6", "space_group": "C2", "property": "magnetic ground state among collinear orders", "method": {"name": "r²SCAN+U+rVV10 (U = 1.7 eV on Mn and 1.4 eV on Ti)", "program": "dft", "known_error": "On oxides and halides with a U in our tests, it told rightly whether a magnet has a net moment or is an antiferromagnet in 158 of 184, missed measured ordered moments by 0.3 μB on average, and gave an order to 10 of 11 that really have none. Its competing phases and elements may have used any of our builds. Put on one zero, their energies agreed within 0.13 meV per atom in nine of ten, but about one magnetic run in fifty ended in another state."}, "notes": ["The moments are spins alone, and a site's is that within a sphere whose radius is about 0.4 of its atom's shortest bond.", "The crystal's structure is within 0.1 Å of space group P312.", "In our tests on five chlorides and bromides, the gap in r²SCAN with a U was up to 1.5 eV too narrow.", "With a U, an order of the d orbitals can distort a crystal far more than it really does."], "caution": "Some of these results are doubtful; see the notes after them.", "values": {"magnetic_order": "ferromagnetic", "kind_of_order_is_decided_in_this_method": false, "net_moment_μB_per_formula_unit": 6.0, "magnetisation_T": 0.21, "site_moments_μB": {"Mn": 4.55, "Ti": 0.9}, "list_of_orders": [{"order": "spins opposed in none of the Mn–Ti pairs at 3.92 Å, none at 3.97 Å and all of the Mn–Mn pairs at 8.10 Å", "energy_meV_per_magnetic_atom": 0.0}, {"order": "parallel spins", "energy_meV_per_magnetic_atom": 0}, {"order": "spins opposed in none of the Mn–Ti pairs at 3.92 Å, none at 3.97 Å and half of the Mn–Mn pairs at 8.10 Å", "energy_meV_per_magnetic_atom": 0.0}, {"order": "spins opposed in all of the Mn–Ti pairs at 3.92 Å, none at 3.97 Å and none of the Mn–Mn pairs at 8.10 Å", "energy_meV_per_magnetic_atom": 2.8}, {"order": "Mn opposed to Ti (spins opposed in all of the Mn–Ti pairs at 3.92 Å, all at 3.97 Å and none of the Mn–Mn pairs at 8.10 Å)", "energy_meV_per_magnetic_atom": 3.1}]}, "structure": {"cell": {"a": 6.828, "b": 11.779, "c": 8.095, "beta": 90.37}, "sites": [["Cs", "2a", 0, 0, 0], ["Mn", "2b", 0, 0.6698, 0.5], ["Ti", "2b", 0, 0.3328, 0.5], ["Br", "4c", 0.1355, 0.4959, 0.6841], ["Br", "4c", 0.1761, 0.185, 0.6851], ["Br", "4c", 0.1923, 0.8178, 0.6899]], "relaxed_in": "r²SCAN+U+rVV10 (U = 1.7 eV on Mn and 1.4 eV on Ti)", "starting_structure": "a calculated one from the Alexandria database"}, "ground_state": {"method": "r²SCAN+U+rVV10", "program": "dft", "energy_above_hull_meV_per_atom": 53}, "notes_on_the_results": {"notes": ["By their coarse meshes of k-points, the list's energies can be several meV off.", "The crystal's relaxation began in space group P312 with 9 atoms in the primitive cell, and didn't keep that symmetry.", "The magnetic order is undecided, since the lowest states are too close to rank with confidence. One of them has opposed spins and no net moment, and the values are for another.", "This is the lowest state found from 16 collinear starts. The list's distances and energies, per Mn or Ti atom, are from rougher runs with fewer k-points, on the structure relaxed from parallel spins. With the full k-points, and relaxed only where that promised a gain, the best other state lies within 0.1 meV per Mn or Ti atom of it. In the rougher runs, an opposed order at +1.4 meV per Mn or Ti atom has a gap in r²SCAN+U+rVV10 that is 0.17 eV wider than parallel spins'. The list leaves out further states, from +0.3 up.", "The electrons with a U may settle in several states, and this is the lowest that a search found in this cell. The orbitals with a U have less symmetry than the starting structure, and the atoms were free to follow."]}}